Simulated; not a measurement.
{"formula": "Ge4SeS3", "space_group": "P-1", "property": "a dopant's or impurity's charge states, levels and formation energy", "of": {"defect": "Bi on S's site", "site": ["S", "2i", 0.1939, 0.2135, 0.657]}, "series": ["Guests on S's site in Ge4SeS3 (P-1)", "Bi on S's site in different crystals"], "results": {"r²SCAN+rVV10": {"method": {"name": "r²SCAN+rVV10 supercell at one k-point, searched from several starting structures in PBEsol, corrected for its size, and set against HSE06's band edges, with the energies of the states that are stable or nearly so from a larger supercell of 144 atoms at four k-points", "program": "VASP 6.6.1 for the supercells and the alignment of the band edges, and our DFT code for the host's permittivities, gap in HSE06 and competing phases, with our own scripts for the search, the relaxations and the size correction", "known_error": "As it's run here, 23 levels of single acceptors were 0.20 eV from measured ones on average, or 48% of their mean depth, and mostly too deep. It gave no value for 1 more, which may be the harder ones. The tests of the method as it's run here weren't blind: the calculation, and our rules for which values count, were refined after results on those cases had been seen, though nothing was fitted to them. With earlier builds and no larger supercell, a blind test missed our pass mark on 15 acceptors, whose depths were 0.20 eV from measured ones on average (75% of the mean depth), and mostly too large. Formation energies were checked only for 8 interstitial 3d metals in Si, and were 0.43 eV (16%) from measured ones on average, and mostly too low.", "formation_energies": "They are VASP's, all raised by 0.01 eV, which is our DFT code's difference from it on single points at a charge of −1, each with its own elements. That is because VASP's PAW files here are lighter."}, "values": {"host_band_gap_in_HSE06_eV": 1.62, "stable_charges": [1, 0, -1], "transition_levels": [{"charges": "+1/0", "above_valence_band_eV": null, "below_conduction_band_eV": null}, {"charges": "0/-1", "above_valence_band_eV": 0.53, "below_conduction_band_eV": 1.09}], "formation_energy_with_fermi_level_at_valence_band_top_eV": {"+1": null, "0": 2.02, "-1": 2.55}, "formation_energy_with_fermi_level_in_mid_gap_eV": 1.74, "growth_for_these_energies": {"favours_the_defect": "most", "chemical_potentials_from_elements_at_0_K_eV": {"Bi": -0.37, "S": -0.6}, "in_equilibrium_with": ["the phases into which the crystal would decompose, in its place", "elemental Ge", "solid GeSe from Alexandria", "solid GeS₂ from the Materials Project", "solid Bi₂Se₃ from the Materials Project"]}, "unpaired_electrons": {"+1": 0, "0": 1, "-1": 0}, "capture_of_a_carrier": {"check_of_the_relaxation_energy": {"method": "r²SCAN+rVV10 in VASP, on its own structures, corrected for each cell's size", "in_the_first_supercell_at_one_k_point_eV": 0.2, "in_144_atoms_with_four_k_points_eV": 0.2}, "charge_before": 0, "captures": "electron", "zero_phonon_line_eV": 1.09, "relaxation_energy_eV": 0.2, "mean_phonon_energy_meV": 19, "huang_rhys_factor": 10.7, "classical_barrier_to_nonradiative_capture_eV": 0.97, "emission_peak_if_radiative_eV": 0.88, "emission_width_at_300_K_eV": 0.25}}, "bader_charges": {"method": "Bader's partition of r²SCAN+rVV10's density in our DFT code, on VASP's structures and spins, in units of e. They are usually much smaller than formal charges.", "by_the_cell's_charge": {"+1": {"guest": 0.18, "atom_that_it_replaces": -0.86, "nearest_neighbours": [{"element": "Ge", "count": 5, "mean_charge": 0.67, "in_the_perfect_crystal": 0.81}, {"element": "S", "count": 1, "mean_charge": -0.83, "in_the_perfect_crystal": -0.86}]}, "0": {"guest": 0.02, "atom_that_it_replaces": -0.86, "nearest_neighbours": [{"element": "Ge", "count": 5, "mean_charge": 0.64, "in_the_perfect_crystal": 0.81}]}, "−1": {"guest": -0.11, "atom_that_it_replaces": -0.86, "nearest_neighbours": [{"element": "Ge", "count": 6, "mean_charge": 0.62, "in_the_perfect_crystal": 0.81}]}}}, "second_code": {"method": "Our DFT code repeated the stable states in r²SCAN+rVV10 as single points on VASP's structures and spins, with its own PAW files and its own energies of the elements. It then searched each for a lower electronic state, with the spin free and the atoms held. The structures, the band edges, any change in a larger supercell and any hydrogen-like estimate are taken from the first calculation, so those aren't checked.", "levels_above_valence_band": {"(0/−1)": {"VASP_eV": 0.53, "dft_eV": 0.54, "difference_as_percent_of_the_gap": 0.4}}, "formation_energy_from_the_elements_in_mid_gap": {"VASP_eV": 1.95, "dft_eV": 1.97, "difference_as_percent": 0.7}, "search_by_charge": {"+1": "It found no state more than 0.05 eV lower.", "0": "It found no state more than 0.05 eV lower.", "−1": "It found no state more than 0.05 eV lower."}}}, "HSE06": {"method": {"name": "HSE06 supercell at one k-point, with the atoms relaxed from where r²SCAN+rVV10 left them after a search in PBEsol, and corrected for its size, with r²SCAN+rVV10's changes of energy in a larger supercell of 144 atoms at four k-points", "program": "Our DFT code, after the semilocal runs in VASP 6.6.1, with our own scripts for the search, the relaxations and the size correction", "known_error": "As it's run here, 22 levels of single acceptors were 0.12 eV from measured ones on average, or 29% of their mean depth. It gave no value for 2 more, which may be the harder ones. The tests of the method as it's run here weren't blind: the calculation, and our rules for which values count, were refined after results on those cases had been seen, though nothing was fitted to them."}, "values": {"host_band_gap_eV": 1.64, "stable_charges": [1, 0, -1], "transition_levels": [{"charges": "+1/0", "above_valence_band_eV": 0.28, "below_conduction_band_eV": 1.36}, {"charges": "0/-1", "above_valence_band_eV": 0.52, "below_conduction_band_eV": 1.11}], "capture_of_a_carrier": {"check_of_the_relaxation_energy": {"method": "r²SCAN+rVV10 in VASP, on its own structures, corrected for each cell's size", "in_the_first_supercell_at_one_k_point_eV": 0.2, "in_144_atoms_with_four_k_points_eV": 0.2}, "charge_before": 0, "captures": "electron", "zero_phonon_line_eV": 1.11, "relaxation_energy_eV": 0.23, "mean_phonon_energy_meV": 19, "huang_rhys_factor": 12.0, "classical_barrier_to_nonradiative_capture_eV": 0.84, "emission_peak_if_radiative_eV": 0.88, "emission_width_at_300_K_eV": 0.26}}}, "DD-RSH-CAM": {"method": {"name": "DD-RSH-CAM supercell at one k-point, with the atoms relaxed from where r²SCAN+rVV10 left them after a search in PBEsol, and corrected for its size, with r²SCAN+rVV10's changes of energy in a larger supercell of 144 atoms at four k-points", "program": "Our DFT code, after the semilocal runs in VASP 6.6.1, with our own scripts for the search, the relaxations and the size correction", "known_error": "As it's run here, 20 levels of single acceptors were 0.53 eV from measured ones on average, or 122% of their mean depth, and mostly too deep. We count that as a miss. It gave no value for 4 more, which may be the harder ones. The tests of the method as it's run here weren't blind: the calculation, and our rules for which values count, were refined after results on those cases had been seen, though nothing was fitted to them."}, "values": {"host_band_gap_eV": 1.57, "stable_charges": [1, 0, -1], "further_charges_may_be_stable": true, "transition_levels": [{"charges": "+1/0", "above_valence_band_eV": 0.32, "below_conduction_band_eV": 1.25}, {"charges": "0/-1", "above_valence_band_eV": 0.54, "below_conduction_band_eV": 1.03}], "capture_of_a_carrier": {"check_of_the_relaxation_energy": {"method": "r²SCAN+rVV10 in VASP, on its own structures, corrected for each cell's size", "in_the_first_supercell_at_one_k_point_eV": 0.2, "in_144_atoms_with_four_k_points_eV": 0.2}, "charge_before": 0, "captures": "electron", "zero_phonon_line_eV": 1.03, "relaxation_energy_eV": 0.21, "mean_phonon_energy_meV": 19, "huang_rhys_factor": 11.2, "classical_barrier_to_nonradiative_capture_eV": 0.8, "emission_peak_if_radiative_eV": 0.82, "emission_width_at_300_K_eV": 0.25}}}}, "formation_energy_from_the_elements_in_mid_gap": {"about": "The guest comes from its element at 0 K, and any atom that it replaces returns to its own, so no compound limits their chemical potentials. The Fermi level is in the middle of HSE06's gap, and each method has its own lowest charge there. The elements have r²SCAN's structures and magnetic orders in each method, but for weak moments and moves worth under 0.05 eV, and any change that r²SCAN found in a larger supercell is added in each. Unless it's noted otherwise, the r²SCAN and rev-vdW-DF2 values are VASP's, shifted by our DFT code's difference from it on single points in r²SCAN. The HSE06 value comes from the same code and supercells as its levels, with no dispersion forces. The rev-vdW-DF2 value comes from single points in VASP on r²SCAN's structures and spins, at each charge within 0.5 eV of the lowest in r²SCAN. HSE06's and rev-vdW-DF2's formation energies haven't been checked against measurements.", "r²SCAN+rVV10": {"program": "VASP, shifted towards our DFT code", "charge": -1, "energy_eV": 1.97}, "HSE06": {"program": "our DFT code", "charge": -1, "energy_eV": 1.95, "by_charge_with_fermi_level_at_valence_band_top_eV": {"+1": 1.97, "0": 2.25, "−1": 2.77}}, "rev-vdW-DF2": {"program": "VASP, shifted towards our DFT code", "charge": -1, "energy_eV": 1.94}, "agreement": {"on_the_sign": "they agree", "spread_eV": 0.03, "spread_as_percent_of_the_mean_size": 2}}, "explaining_quantities": {"about": "These are for the first supercell, and the charges that came out stable, except those whose energy is only an estimate. Each functional relaxes from the last one's structure, and stops once it's predicted to gain under 8 meV more (16 in r²SCAN, after its first step), so distances may be a few hundredths of an Å off its own minimum, or still the last one's. One k-point can split bonds that should be equal, by as much as 6% for a soft centre in a narrow gap, and so a splitting of that size doesn't show a real distortion. A guest's move off its site may be false too. Orbitals are Kohn–Sham ones at the supercell's one k-point, which misses the band edges, and count from that functional's own valence-band top with no correction for the cell's charge, so they aren't transition levels. The nearest atoms needn't all be bonded.", "host_band_edges_on_r²SCAN+rVV10's_structure_with_the_mean_potentials_aligned": {"r²SCAN+rVV10": {"valence_band_top_eV": 0.0, "conduction_band_bottom_eV": 1.24}, "HSE06": {"valence_band_top_eV": -0.19, "conduction_band_bottom_eV": 1.43}}, "host_static_permittivity_in_r²SCAN_principal_values": [16.8, 17.2, 20.9], "r²SCAN+rVV10": {"moments_and_shares": "within VASP's atomic spheres", "nearest_atoms_of_the_replaced_atom_Å": {"Ge": [2.42, 2.42, 2.45]}, "by_charge": {"+1": {"is_settled": false, "nearest_atoms_Å": {"Ge": [2.75, 2.77, 2.86, 3.32, 3.33], "S": [3.28]}, "guest_off_its_site_Å": 0.1, "largest_move_of_a_host_atom_Å": 0.51, "the_cell's_moment_μB": 0, "highest_filled_orbital": {"eV": -0.06, "percent_on_the_guest": 18}, "lowest_empty_orbital": {"eV": 0.43, "percent_on_the_guest": 34}}, "0": {"nearest_atoms_Å": {"Ge": [2.74, 2.77, 2.8, 3.29, 3.3, 3.38]}, "guest_off_its_site_Å": 0.18, "largest_move_of_a_host_atom_Å": 0.34, "the_cell's_moment_μB": 1, "moment_on_the_guest_μB": 0.28, "highest_filled_orbital": {"eV": 0.11, "percent_on_the_guest": 24}, "lowest_empty_orbital": {"eV": 0.45, "percent_on_the_guest": 32}}, "-1": {"nearest_atoms_Å": {"Ge": [2.74, 2.74, 2.79, 3.11, 3.26, 3.26]}, "guest_off_its_site_Å": 0.3, "largest_move_of_a_host_atom_Å": 0.28, "the_cell's_moment_μB": 0, "highest_filled_orbital": {"eV": 0.19, "percent_on_the_guest": 25}, "lowest_empty_orbital": {"eV": 1.32, "percent_on_the_guest": 1}}}}, "HSE06": {"moments_and_shares": "Hirshfeld's and Voronoi's, in our DFT code", "nearest_atoms_of_the_replaced_atom_Å": {"Ge": [2.42, 2.42]}, "by_charge": {"+1": {"nearest_atoms_Å": {"Ge": [2.75, 2.77, 2.87, 3.34, 3.35], "S": [3.26]}, "guest_off_its_site_Å": 0.09, "largest_move_of_a_host_atom_Å": 0.53, "the_cell's_moment_μB": 0, "highest_filled_orbital": {"eV": -0.05, "percent_on_the_guest": 13}, "lowest_empty_orbital": {"eV": 0.77, "percent_on_the_guest": 28}}, "0": {"nearest_atoms_Å": {"Ge": [2.74, 2.77, 2.81, 3.3, 3.31, 3.4]}, "guest_off_its_site_Å": 0.18, "largest_move_of_a_host_atom_Å": 0.35, "the_cell's_moment_μB": 1, "moment_on_the_guest_μB": 0.32, "highest_filled_orbital": {"eV": 0.16, "percent_on_the_guest": 20}, "lowest_empty_orbital": {"eV": 0.78, "percent_on_the_guest": 25}}, "-1": {"nearest_atoms_Å": {"Ge": [2.74, 2.74, 2.78, 3.13, 3.27, 3.27]}, "guest_off_its_site_Å": 0.3, "largest_move_of_a_host_atom_Å": 0.28, "the_cell's_moment_μB": 0, "highest_filled_orbital": {"eV": 0.24, "percent_on_the_guest": 20}, "lowest_empty_orbital": {"eV": 1.72, "percent_on_the_guest": 1}}}}, "DD-RSH-CAM": {"moments_and_shares": "Hirshfeld's and Voronoi's, in our DFT code", "nearest_atoms_of_the_replaced_atom_Å": {"Ge": [2.42, 2.42, 2.45]}, "by_charge": {"+2": {"is_settled": false, "nearest_atoms_Å": {"Ge": [2.8, 2.81, 2.95, 3.28, 3.35], "S": [3.33]}, "guest_off_its_site_Å": 0.1, "largest_move_of_a_host_atom_Å": 0.51, "the_cell's_moment_μB": 1, "moment_on_the_guest_μB": 0.19, "highest_filled_orbital": {"eV": -0.12, "percent_on_the_guest": 10}, "lowest_empty_orbital": {"eV": 0.45, "percent_on_the_guest": 15}}, "+1": {"nearest_atoms_Å": {"Ge": [2.76, 2.79, 2.88, 3.32, 3.34], "S": [3.29]}, "guest_off_its_site_Å": 0.08, "largest_move_of_a_host_atom_Å": 0.53, "the_cell's_moment_μB": 0, "highest_filled_orbital": {"eV": -0.03, "percent_on_the_guest": 14}, "lowest_empty_orbital": {"eV": 0.81, "percent_on_the_guest": 27}}, "0": {"nearest_atoms_Å": {"Ge": [2.75, 2.78, 2.82, 3.29, 3.31, 3.39]}, "guest_off_its_site_Å": 0.19, "largest_move_of_a_host_atom_Å": 0.35, "the_cell's_moment_μB": 1, "moment_on_the_guest_μB": 0.29, "highest_filled_orbital": {"eV": 0.17, "percent_on_the_guest": 20}, "lowest_empty_orbital": {"eV": 0.81, "percent_on_the_guest": 24}}, "-1": {"nearest_atoms_Å": {"Ge": [2.75, 2.76, 2.8, 3.13, 3.27, 3.27]}, "guest_off_its_site_Å": 0.3, "largest_move_of_a_host_atom_Å": 0.3, "the_cell's_moment_μB": 0, "highest_filled_orbital": {"eV": 0.24, "percent_on_the_guest": 19}, "lowest_empty_orbital": {"eV": 1.67, "percent_on_the_guest": 1}}}}}, "structure": {"host": {"relaxed_in": "r²SCAN+rVV10", "relaxed_by": "our DFT code", "cell": {"a": 5.773, "b": 5.773, "c": 11.269, "alpha": 101.96, "beta": 101.63, "gamma": 101.46}, "sites": [["Ge", "2i", 0.1141, 0.2519, 0.1172], ["Ge", "2i", 0.2436, 0.6238, 0.6297], ["Ge", "2i", 0.2426, 0.8629, 0.371], ["Ge", "2i", 0.3783, 0.2491, 0.8775], ["Se", "2i", 0.299, 0.2985, 0.3499], ["S", "2i", 0.1939, 0.2135, 0.657], ["S", "2i", 0.2077, 0.6946, 0.1495], ["S", "2i", 0.2966, 0.8087, 0.8512]], "starting_structure": "an ordered model of a disordered alloy, made by putting other elements into a structure from the Materials Project or the Crystallography Open Database and relaxing it with the learned potential PET-OMat"}, "defect_in_r²SCAN+rVV10": {"supercell_vectors_Å": [[2.353, -11.303, 0.0], [-11.546, -0.059, -0.001], [-3.515, 2.827, -10.665]], "the_16_nearest_atoms_from_the_guest_by_charge_Å": {"+1, not settled": [["Ge", -0.17, 2.72, -0.42], ["Ge", -2.65, -0.53, -0.63], ["Ge", 0.75, -0.55, 2.71], ["S", -2.74, -0.02, 1.8], ["Ge", 1.02, -3.15, -0.27], ["Ge", 3.3, -0.33, -0.2], ["S", -0.58, 2.92, 1.95], ["S", 0.7, -2.9, 2.11], ["Se", 2.36, 2.84, -0.13], ["Ge", 1.41, -1.2, -3.21], ["S", 3.02, 0.02, 2.15], ["Se", -2.24, -2.97, -0.17], ["Se", 1.25, 1.34, -3.33], ["S", -0.99, -1.55, -3.45], ["Ge", -2.02, 1.76, -3.15], ["Ge", -1.72, -3.28, 2.37]], "0": [["Ge", -0.18, 2.73, -0.16], ["Ge", -2.72, -0.41, -0.24], ["Ge", 0.59, -0.41, 2.71], ["Ge", 3.28, -0.26, -0.02], ["Ge", 0.94, -3.16, -0.04], ["Ge", 1.31, -1.11, -2.91], ["S", -2.9, 0.01, 2.16], ["Se", 1.18, 1.43, -3.13], ["S", -1.06, -1.49, -3.21], ["S", -0.58, 2.91, 2.22], ["Se", -2.33, -2.89, 0.09], ["S", 0.6, -2.82, 2.34], ["Se", 2.34, 2.9, 0.11], ["S", 2.93, 0.07, 2.35], ["Ge", -2.07, 1.79, -2.89], ["Se", 3.44, -2.77, 0.11]], "-1": [["Ge", -0.21, 2.73, -0.05], ["Ge", -2.72, -0.34, -0.04], ["Ge", 0.47, -0.32, 2.73], ["Ge", 1.21, -1.0, -2.69], ["Ge", 0.88, -3.14, 0.09], ["Ge", 3.25, -0.2, 0.05], ["S", -1.13, -1.46, -3.1], ["Se", 1.12, 1.52, -3.08], ["Se", -2.39, -2.84, 0.23], ["S", 0.54, -2.77, 2.46], ["Se", 2.32, 2.94, 0.21], ["S", 2.87, 0.1, 2.43], ["S", -2.98, 0.05, 2.35], ["S", -0.6, 2.95, 2.34], ["Ge", -2.11, 1.81, -2.76], ["Se", 3.38, -2.72, 0.21]]}}}, "notes": {"on all the methods": ["Charges from +3 to −1 were calculated, in a supercell of 64 atoms whose images lie 11.5 Å apart. There, at one mean-value k-point, away from Γ, VASP relaxed 161 defect structures with PBEsol, and then, with r²SCAN+rVV10, the best at each charge that the defect held. A relaxation stops, often at its first step in the second functional, once it is predicted to gain under 4 meV more in the first or 8 meV in the second (16 after its first step), and that gain is counted. One that runs out of steps may have up to 50 meV left. The size correction (after Kumagai and Oba) uses a static permittivity of 17 to 21 by axis. Of the structures in PBEsol, 32 began from random distortions on the reported site, at charges of +2, +1, 0 and −1. Where PBEsol left other forms near the best there, the lowest few were relaxed in r²SCAN+rVV10 too. Last, eight in PBEsol began from the best structure of a nearby charge. That stage found no clearly lower state that is counted. Each of three sites of S had its own search through the charges. The numbers here are for the site S1, on which the defect costs least in r²SCAN+rVV10, to within 0.05 eV, at a charge of 0.", "The levels on the other sites are only for information, and are from r²SCAN+rVV10's energies in the first supercell, counted from HSE06's valence-band top. On S2 it costs 0.02 eV less in mid-gap, and has (+3/+1) at 0.09 eV; (+1/−1) at 0.38 eV. On S3 it costs 0.01 eV more in mid-gap, and has (+1/0) at 0.39 eV; (0/−1) at 0.55 eV.", "Only the nearest neighbours are listed, so longer bonds may be left out.", "An element's sites are numbered in the order in which the structure lists them.", "Every value leaves out spin–orbit coupling, which in r²SCAN+rVV10 hardly changes the host's gap.", "The host was relaxed with its symmetry kept. On a coarser k-mesh that both codes took, VASP's gap with the supercell's PAW files differs from our DFT code's in HSE06 by +0.005 eV (+0.3%), and in DD-RSH-CAM by +0.045 eV (+2.9%). The conduction-band bottom is set by our DFT code's gap, so depths below it from VASP's cells would change by as much against VASP's own.", "DD-RSH-CAM's share of exact exchange comes from the electronic permittivity in r²SCAN, and wasn't made self-consistent. Fitted to the screening in the random-phase approximation on r²SCAN's bands, its inverse range is 1.26 Å⁻¹.", "The search can still miss a lower structure. In 91 settled defects of a random sample, twelve further random starting structures at each charge that they held lowered the least energy at some Fermi level by over 0.1 eV in 11, in r²SCAN's first supercell. The median of those falls was 0.4 eV (17% of the gap), and the largest 1.9 eV. Counting unstable charges too, 27 of 424 states fell by over 0.1 eV. This record's values include no such further random structures.", "To scale any error here, 0.1 eV is 6.2% of this crystal's gap in HSE06. The tests and other runs of ours that the methods' notes cite mostly used earlier builds of the programs."], "on r²SCAN+rVV10": ["Aligned by the mean electrostatic potential, HSE06's valence-band top lies 0.19 eV below r²SCAN+rVV10's, and its conduction-band bottom 0.19 eV above r²SCAN+rVV10's, whose gap is 1.24 eV with the supercell's settings. Unless it is said below, a deep level stays put while those edges move, so its depth changes by that edge's shift.", "With r²SCAN+rVV10, VASP also relaxed the states that are stable or nearly so in a larger supercell, of 144 atoms whose images lie 15.3 Å apart, and corrected them likewise. That changed their energies by +0.07 eV at +2, +0.10 eV at +1, +0.04 eV at 0 and −0.01 eV at −1. In that cell they and the perfect crystal were last relaxed with four k-points in place of one, which by itself changed their energies by up to 0.05 eV, except that a state with a trapped or a widely spread carrier kept one, and takes that change from a state without it. The results include those changes, while the structures and the relaxation that follows a capture are the first cell's. Any other charge takes the change of the nearest one that was repeated. Counting from the valence-band top, the first cell alone gave (+1/0) at 0.33 eV; (0/−1) at 0.57 eV. Not all of that is settled.", "At a charge of −1, it has 6 Ge at 2.74 to 3.26 Å, where S had 5 Ge at 2.41 to 3.44 Å, and lies 0.3 Å off the site. At a charge of 0, with one unpaired electron and 38% of the atoms' spin on one Bi, it has 5 Ge at 2.74 to 3.30 Å, where S had 5 Ge at 2.41 to 3.44 Å. At a charge of +1, it has 5 Ge at 2.75 to 3.33 Å and 1 S at 3.28 Å, where S had 5 Ge at 2.41 to 3.44 Å.", "At a charge of +3 it or the atoms near it can rearrange, but the best such structure that was found misses being stable by 0.69 eV where it comes nearest: it has 4 Ge at 2.91 to 3.46 Å, 1 Se at 2.99 Å and 2 S at 3.00 to 3.52 Å, where S had 4 Ge at 2.41 to 3.43 Å and 1 S at 3.54 Å, and lies 0.5 Å off the site, and 2 Ge atoms have moved 0.7 to 0.8 Å away from the defect's site.", "These energies put the crystal 27 meV per atom above its competing phases of other formulas, which is within the functional's error, so it is taken as level with them, which narrows the chemical potentials' range or fixes them.", "At a charge of 0 the defect can capture an electron from the conduction-band bottom, which frees 1.09 eV. The atoms then move, by 3.2 amu^½ Å in mass-weighted distance, and give 0.20 eV to phonons, so the emission peaks at 0.88 eV. Of that relaxation, 0.07 eV is the correction for the cell's size, mostly for the ions' polarisation beyond it. The motion and its forces are only those within the cell. By the forces that set off that motion, the phonons' mean energy is 19 meV, and so the Huang–Rhys factor is 11. That makes the band 0.14 eV wide at half its height in the cold, and 0.25 eV at 300 K. The two states' parabolas cross 0.97 eV up, which is the classical barrier to capture without light. Any error in HSE06's gap passes into these energies. Stiff modes rule the phonons' mean energy, so the Huang–Rhys factor is a lower bound. In our tests of an earlier version of this method in GaN, emission peaks were 0.15 to 0.9 eV too low, or 4 to 26% of its gap.", "Spin–orbit coupling is left out, and could move a level in the 6p shell of Bi by half an eV or more, though hardly one in its 6s shell.", "These numbers aren't settled, and are only for information. With the Fermi level at the valence-band top, the formation energy came out at 1.91 eV at a charge of +2 and 1.75 eV at +1. Counted from the valence-band top, the runs put the level (+1/0) at 0.27 eV.", "The energy at a charge of +1 and the levels beside it aren't settled, since they turn on whether one of its orbitals shifts with a band edge from r²SCAN to HSE06.", "The chemical potentials rest on energies at 0 K in r²SCAN+rVV10, by our DFT code, of the elements, the host and any competing phases, each relaxed within its symmetry and searched for lower magnetic states in small cells. Those phases were picked from lists of known and predicted crystals by earlier calculations and learned potentials' estimates, so one may have been missed. Unmeasured cells that seem to be only the host with a little of the guest weren't counted."], "on HSE06": ["Our DFT code then relaxed the perfect cell and five of the defect's structures in HSE06, on the same lattice but without dispersion forces. The perfect cell's atoms moved by up to 0.02 Å, which gained 0.02 eV, and the defect's structures were given the same moves beforehand. The valence-band top and the gap of 1.64 eV are HSE06's by our DFT code for the crystal's own cell, whose atoms were relaxed likewise, but on a k-mesh and with its symmetry kept. That widened the gap by 0.02 eV.", "At each structure's end our DFT code searched for a lower electronic state, with the net spin free. The atoms were held in that search, so it can miss a state that is lower only once they have moved. For the states that count it found none more than 0.03 eV lower.", "With r²SCAN+rVV10, VASP also relaxed the states that are stable or nearly so in a larger supercell, of 144 atoms whose images lie 15.3 Å apart, and corrected them likewise. That changed their energies by +0.07 eV at +2, +0.10 eV at +1, +0.04 eV at 0 and −0.01 eV at −1. In that cell they and the perfect crystal were last relaxed with four k-points in place of one, which by itself changed their energies by up to 0.05 eV, except that a state with a trapped or a widely spread carrier kept one, and takes that change from a state without it. HSE06 wasn't run in that cell, and its energies at those charges are given the same changes. Any other charge takes the change of the nearest one that was repeated.", "As the Fermi level rises through the gap, the defect's charge goes from +1 to 0, then −1. (+1/0) lies 0.28 eV above the valence-band top and 1.36 eV below the conduction-band bottom. (0/−1) lies 0.52 eV above the valence-band top and 1.11 eV below the conduction-band bottom.", "Counting from the valence-band top, the study from r²SCAN+rVV10's energies, in HSE06's gap of 1.62 eV on r²SCAN's structure, has (+1/0) at 0.27 eV; (0/−1) at 0.53 eV. Not all of that study's levels are settled.", "At a charge of −1, it has 6 Ge at 2.74 to 3.27 Å, where S had 5 Ge at 2.41 to 3.44 Å, and lies 0.3 Å off the site. At a charge of 0, with one unpaired electron and 32% of the atoms' spin on one Bi, it has 5 Ge at 2.74 to 3.31 Å, where S had 5 Ge at 2.41 to 3.44 Å. At a charge of +1, it has 5 Ge at 2.75 to 3.35 Å and 1 S at 3.26 Å, where S had 5 Ge at 2.41 to 3.44 Å.", "At a charge of +3 it can rearrange, but the best such structure that was found misses being stable by 0.33 eV where it comes nearest: it has 1 Se at 2.89 Å, 4 Ge at 2.90 to 3.44 Å and 2 S at 2.91 to 3.51 Å, where S had 4 Ge at 2.41 to 3.44 Å and 1 S at 3.52 Å, and lies 0.5 Å off the site, and 2 Ge atoms have moved 0.8 to 0.9 Å away from the defect's site.", "The defect's own relaxation in HSE06 gained 0.04 eV at +3, 0.02 eV at +2, 0.02 eV at +1, 0.01 eV at 0 and 0.01 eV at −1.", "At a charge of 0 the defect can capture an electron from the conduction-band bottom, which frees 1.11 eV. The atoms then move, by 3.3 amu^½ Å in mass-weighted distance, and give 0.23 eV to phonons, so the emission peaks at 0.88 eV. Of that relaxation, 0.07 eV is the correction for the cell's size, mostly for the ions' polarisation beyond it. The motion and its forces are only those within the cell. By the forces that set off that motion, the phonons' mean energy is 19 meV, and so the Huang–Rhys factor is 12. That makes the band 0.16 eV wide at half its height in the cold, and 0.26 eV at 300 K. The two states' parabolas cross 0.84 eV up, which is the classical barrier to capture without light. Any error in HSE06's gap passes into these energies. Stiff modes rule the phonons' mean energy, so the Huang–Rhys factor is a lower bound. This hybrid's light, as it's calculated here, wasn't checked against measurement.", "Spin–orbit coupling is left out, and could move a level in the 6p shell of Bi by half an eV or more, though hardly one in its 6s shell."], "on DD-RSH-CAM": ["Our DFT code then relaxed the perfect cell and five of the defect's structures in DD-RSH-CAM, on the same lattice but without dispersion forces. The perfect cell's atoms moved by up to 0.01 Å, which gained 0.01 eV, and the defect's structures were given the same moves beforehand. The valence-band top and the gap of 1.57 eV are DD-RSH-CAM's by our DFT code for the crystal's own cell, whose atoms were relaxed likewise, but on a k-mesh and with its symmetry kept. That widened the gap by 0.01 eV. DD-RSH-CAM's share of exact exchange falls from 100% at short range to 9% at long range, which is the inverse of the crystal's electronic permittivity, and is half way between at 0.4 Å.", "A carrier is widely spread in the hybrid. In so small a cell such a hole's exchange with itself and the size correction tend to make its level too deep, and it may really be shallow. The levels beside a charge of +2 aren't settled.", "A charge of +2 isn't counted, since its last carriers are probably the band's own, which only so small a cell holds near the defect.", "At each structure's end our DFT code searched for a lower electronic state, with the net spin free. The atoms were held in that search, so it can miss a state that is lower only once they have moved. For the states that count it found none more than 0.03 eV lower.", "With r²SCAN+rVV10, VASP also relaxed the states that are stable or nearly so in a larger supercell, of 144 atoms whose images lie 15.3 Å apart, and corrected them likewise. That changed their energies by +0.07 eV at +2, +0.10 eV at +1, +0.04 eV at 0 and −0.01 eV at −1. In that cell they and the perfect crystal were last relaxed with four k-points in place of one, which by itself changed their energies by up to 0.05 eV, except that a state with a trapped or a widely spread carrier kept one, and takes that change from a state without it. DD-RSH-CAM wasn't run in that cell, and its energies at those charges are given the same changes. Any other charge takes the change of the nearest one that was repeated.", "As the Fermi level rises through the gap, the defect's charge seems to go from +2 to +1, then 0, then −1. (+2/+1) isn't settled, and came out 0.02 eV above the valence-band top and 1.56 eV below the conduction-band bottom. (+1/0) lies 0.32 eV above the valence-band top and 1.25 eV below the conduction-band bottom. (0/−1) lies 0.54 eV above the valence-band top and 1.03 eV below the conduction-band bottom.", "Counting from the valence-band top, the study from r²SCAN+rVV10's energies, in HSE06's gap of 1.6 eV, has (+1/0) at 0.27 eV; (0/−1) at 0.53 eV. That puts (+1/0) 1.35 eV and (0/−1) 1.09 eV below HSE06's conduction-band bottom. Not all of that study's levels are settled.", "At a charge of −1, it has 6 Ge at 2.75 to 3.27 Å, where S had 5 Ge at 2.41 to 3.44 Å, and lies 0.3 Å off the site. At a charge of 0, with one unpaired electron, it has 5 Ge at 2.75 to 3.31 Å, where S had 5 Ge at 2.41 to 3.44 Å. At a charge of +1, it has 5 Ge at 2.76 to 3.34 Å and 1 S at 3.29 Å, where S had 5 Ge at 2.41 to 3.44 Å. At a charge of +2, with one unpaired electron and 37% of the atoms' spin on one Bi and one Ge, it has 5 Ge at 2.80 to 3.35 Å and 1 S at 3.33 Å, where S had 5 Ge at 2.41 to 3.44 Å and 1 S at 3.53 Å.", "At a charge of +3 it can rearrange, but the best such structure that was found misses being stable by 0.26 eV where it comes nearest: it has 4 Ge at 2.93 to 3.42 Å, 1 Se at 2.97 Å and 2 S at 2.98 to 3.53 Å, where S had 4 Ge at 2.41 to 3.43 Å and 1 S at 3.52 Å, and lies 0.5 Å off the site, and 2 Ge atoms have moved 0.7 to 0.8 Å away from the defect's site.", "The defect's own relaxation in DD-RSH-CAM gained 0.02 eV at +3, 0.02 eV at +2, 0.02 eV at +1, 0.01 eV at 0 and 0.01 eV at −1. At a charge of +2 a carrier has a wide orbital, which in so small a cell gains up to 0.15 eV too much by exchange with itself, so it may be bound that much less.", "At a charge of 0 the defect can capture an electron from the conduction-band bottom, which frees 1.03 eV. The atoms then move, by 3.1 amu^½ Å in mass-weighted distance, and give 0.21 eV to phonons, so the emission peaks at 0.82 eV. Of that relaxation, 0.07 eV is the correction for the cell's size, mostly for the ions' polarisation beyond it. The motion and its forces are only those within the cell. By the forces that set off that motion, the phonons' mean energy is 19 meV, and so the Huang–Rhys factor is 11. That makes the band 0.15 eV wide at half its height in the cold, and 0.25 eV at 300 K. The two states' parabolas cross 0.80 eV up, which is the classical barrier to capture without light. Any error in DD-RSH-CAM's gap passes into these energies. Stiff modes rule the phonons' mean energy, so the Huang–Rhys factor is a lower bound. This hybrid's light, as it's calculated here, wasn't checked against measurement.", "Spin–orbit coupling is left out, and could move a level in the 6p shell of Bi by half an eV or more, though hardly one in its 6s shell. That near the valence-band top, and at so high a charge, (+2/+1) may not lie in the gap at all, given the error of the correction for the cell's size.", "The charge 0 is stable by only 0.11 eV, which is within this method's error, so it may not be stable at all."]}, "run_times": ["HSE06 single point, with a search for lower states, in our DFT code, 2 runs (64 atoms): 135 to 176 s each on 8 vCPUs (AMD EPYC, Intel Xeon).", "HSE06 relaxation, with a search for lower states, in our DFT code, 6 runs (64 atoms): 109 to 1,092 s each on 8 vCPUs (AMD EPYC, Intel Xeon).", "HSE06 band edges of the host in our DFT code, 2 runs (16 atoms): 18 to 26 s each on 16 vCPUs (AMD EPYC).", "HSE06 relaxation of the host's own cell in our DFT code (16 atoms): 64 s on 8 vCPUs (Intel Xeon).", "DD-RSH-CAM single point, with a search for lower states, in our DFT code, 2 runs (64 atoms): 193 to 337 s each on 8 vCPUs (AMD EPYC, Intel Xeon).", "DD-RSH-CAM relaxation, with a search for lower states, in our DFT code, 6 runs (64 atoms): 144 to 1,135 s each on 8 vCPUs (AMD EPYC, Intel Xeon).", "DD-RSH-CAM band edges of the host in our DFT code, 2 runs (16 atoms): 22 to 32 s each on 16 vCPUs (AMD EPYC).", "DD-RSH-CAM relaxation of the host's own cell in our DFT code (16 atoms): 215 s on 8 vCPUs (Intel Xeon).", "HSE06 single point of a reference in our DFT code, 2 runs (2 to 32 atoms): 16 to 44 s each on 8 vCPUs (AMD EPYC).", "r²SCAN+rVV10 single point, with a search for lower states, in our DFT code, 4 runs (64 atoms): 70 to 169 s each on 8 vCPUs (AMD EPYC, Intel Xeon).", "r²SCAN+rVV10 single point of a reference in our DFT code, 2 runs (2 to 32 atoms): 9 to 14 s each on 8 vCPUs (Intel Xeon)."]}